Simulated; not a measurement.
{"formula": "LaPd2Zn10", "space_group": "Fmmm", "property": "orbital make-up of the electronic states", "method": {"name": "r²SCAN, with Löwdin's projections of the states", "program": "our DFT code", "known_error": "In our tests on 61 crystals, our DFT code and VASP agreed within 0.05 eV on a centre and 1 point on a share nine times in ten, but another choice of orbitals often changes a share by 10 to 60% of itself, and typically moves a centre by 0.1 eV, or by 0.3 for an early metal's d and 0.7 for a metal's p."}, "notes": ["Our DFT code projects the states on free atoms' orbitals, made orthogonal by Löwdin's method, and our own script averages over energy, so counts and shares are approximate.", "A shell's centre is the mean energy of the middle 80% of its filled states, over all its element's atoms, and its marks are the means around their 10% and 90% points. Its count includes its share of the bonds, so a formally empty shell has one too.", "In our tests against measurement (in arXiv:1505.05245 and arXiv:2007.11150), r²SCAN put the d states of Zn and Cd 1.6 to 3.2 eV too high.", "Energies are from the Fermi level, and states are counted down to −12 eV, or −17 for La 5d and Zn 3d. A shell may have gaps between its marks, so its centre is a mean and needn't be a level. Weight in a distant band can pull a mark far out, and the centre too.", "Densities of states are of both spins, and are converged to about 5%, except beside narrow peaks and in dips. Those at the Fermi level are averaged over about 0.1 eV, so beside a steep edge they take in its tail.", "The d shell of La is wide enough to take in part of the neighbours' states, so its weight in the filled states and at the Fermi level can be too high.", "The f shell of La is empty in the free atom, so its count is mixed in from other states, and its weight in the filled states and at the Fermi level depends much on the projection."], "caution": "Some of these results are doubtful; see the notes after them.", "structure": {"cell": {"a": 5.293, "b": 12.531, "c": 12.632}, "sites": [["La", "4a", 0, 0, 0], ["Pd", "8d", 0.25, 0, 0.25], ["Zn", "8e", 0.25, 0.25, 0], ["Zn", "16m", 0, 0.1129, 0.3868], ["Zn", "16m", 0, 0.1741, 0.1801]], "relaxed_in": "r²SCAN", "starting_structure": "a calculated one from the Alexandria database"}, "values": {"filled_shells": {"La 5d": {"electrons_per_atom": 3.1, "centre_eV": -2.17, "lower_mark_eV": -6.5, "upper_mark_eV": -0.2}, "La 4f": {"electrons_per_atom": 0.2, "centre_eV": -1.92, "lower_mark_eV": -5.9, "upper_mark_eV": -0.2}, "Pd 4d": {"electrons_per_atom": 9.5, "centre_eV": -3.32, "lower_mark_eV": -5.2, "upper_mark_eV": -1.8}, "Zn 3d": {"electrons_per_atom": 10.0, "centre_eV": -7.49, "lower_mark_eV": -8.1, "upper_mark_eV": -7.0}}, "states_at_the_fermi_level_per_eV_per_atom": 0.46, "mean_states_per_eV_per_atom_in_ranges_from_the_fermi_level": {"−1.5 to 0 eV": 0.39, "−0.3 to 0 eV": 0.45, "0 to 0.3 eV": 0.41, "0 to 1.5 eV": 0.31}, "shares_at_the_fermi_level_percent": {"La 5d": 24, "Pd 4d": 10, "La 4f": 2, "Zn 3d": 2, "the rest": 63}, "states_at_the_fermi_level_per_eV_per_atom_of_its_element": {"La 5d": 1.48, "La 4f": 0.11, "Pd 4d": 0.29, "Zn 3d": 0.01}}, "ground_state": {"method": "r²SCAN", "program": "our DFT code", "energy_above_hull_meV_per_atom": 88, "magnetic_order": "none"}, "notes_on_the_results": {"notes": ["Within 1.5 eV of the Fermi level the density of states, per eV and atom and averaged over about 0.1 eV, is highest (0.46) at the Fermi level. Within 1.5 eV of the Fermi level it is lowest (0.23) at +0.85 eV.", "The rest of the states lies in shells that aren't named, such as most elements' outer s, or in no orbital, as between the atoms. At the Fermi level it is so large that the named shells are a poor description. Most metals' empty p shells aren't projected on, so their neighbours' counts and shares take in part of that weight."]}, "run_times": {"this_property": ["Our DFT code, r²SCAN single point with density of states (13 atoms, 8×8×8 k-mesh, 15×15×15 k-mesh for the density of states): 2.4 min on 16 vCPUs (Intel Xeon)."]}}